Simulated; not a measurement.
{"formula": "Ca4(CN2)N2", "space_group": "Pnma", "property": "orbital make-up of the electronic states", "method": {"name": "r²SCAN, with Löwdin's projections of the states", "program": "our DFT code", "known_error": "In our tests on 61 crystals, our DFT code and VASP agreed within 0.05 eV on a centre and 1 point on a share nine times in ten, but another choice of orbitals often changes a share by 10 to 60% of itself, and typically moves a centre by 0.1 eV, or by 0.3 for an early metal's d and 0.7 for a metal's p."}, "notes": ["Our DFT code projects the states on free atoms' orbitals, made orthogonal by Löwdin's method, and our own script averages over energy, so counts and shares are approximate.", "A shell's centre is the mean energy of the middle 80% of its filled states, over all its element's atoms, and its marks are the means around their 10% and 90% points. Its count includes its share of the bonds, so a formally empty shell has one too.", "What a shell has below the lowest energy that is counted, as in the 2s bands of N, O and F, is left out, so its count can be short.", "Energies are from the valence-band top, and states are counted down to −12 eV. A shell may have gaps between its marks, so its centre is a mean and needn't be a level. Weight in a distant band can pull a mark far out, and the centre too.", "The shares of the highest filled and the lowest empty state are means over any states that are degenerate with them. Those within 0.3 eV can differ, since a flatter band nearby can outweigh that state.", "The empty d shell of Ca is projected on for the shares, and not for the counts.", "The d shell of Ca is wide enough to take in part of the neighbours' states, so its weight in the filled states can be too high.", "The remaining notes are on the crystal's structure and ground state.", "The gap in r²SCAN is typically 20 to 30% too narrow, by our tests."], "caution": "Some of these results are doubtful; see the notes after them.", "structure": {"cell": {"a": 11.414, "b": 3.555, "c": 13.841}, "sites": [["Ca", "4c", 0.1133, 0.25, 0.1718], ["Ca", "4c", 0.1403, 0.25, 0.7605], ["Ca", "4c", 0.3764, 0.25, 0.8845], ["Ca", "4c", 0.3797, 0.25, 0.46], ["C", "4c", 0.3603, 0.25, 0.0873], ["N", "4c", 0.2332, 0.25, 0.3154], ["N", "4c", 0.2672, 0.25, 0.0423], ["N", "4c", 0.4543, 0.25, 0.1318], ["N", "4c", 0.5003, 0.25, 0.6167]], "relaxed_in": "r²SCAN", "starting_structure": "a calculated one from the Materials Project"}, "values": {"filled_shells": {"C 2p": {"electrons_per_atom": 2.0, "centre_eV": -6.62, "lower_mark_eV": -7.0, "upper_mark_eV": -6.0}, "N 2p": {"electrons_per_atom": 4.5, "centre_eV": -2.26, "lower_mark_eV": -6.8, "upper_mark_eV": -0.3}}, "shares_within_0.3_eV_of_the_valence_band_top_percent": {"N 2p": 78, "Ca 3d": 19, "the rest": 4}, "shares_within_0.3_eV_of_the_conduction_band_bottom_percent": {"Ca 3d": 19, "N 2p": 5, "C 2p": 1, "the rest": 76}, "shares_of_the_highest_filled_state_percent": {"N 2p": 80, "Ca 3d": 19, "the rest": 2}, "shares_of_the_lowest_empty_state_percent": {"Ca 3d": 12, "N 2p": 2, "the rest": 85}}, "ground_state": {"method": "r²SCAN", "program": "our DFT code", "energy_above_hull_meV_per_atom": 0, "magnetic_order": "none"}, "notes_on_the_results": {"notes": ["The rest of the states lies in shells that aren't named, such as most elements' outer s, or in no orbital, as between the atoms. At the conduction-band bottom it is so large that the named shells are a poor description. Most metals' empty p shells aren't projected on, so their neighbours' counts and shares take in part of that weight."]}, "run_times": {"this_property": ["Our DFT code, r²SCAN single point with density of states, 2 runs (36 atoms, 63 k-points, 320-point k-mesh for the density of states): 60 to 66 s each on 16 vCPUs (AMD EPYC).", "Of these, the runs added for the analysis of the shells (methods run: r²SCAN) used 16 vCPU-minutes.", "Of these, the runs added for the analysis of the band edges (methods run: r²SCAN) used 18 vCPU-minutes.", "A calculation may also rest on runs that weren't added for it."]}}